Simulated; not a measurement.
{"formula": "SrAg5Al2", "space_group": "Immm", "property": "electric field gradients and quadrupole couplings", "method": {"name": "r²SCAN", "program": "dft", "known_error": "In our tests on 74 crystals, 83 quadrupole couplings of various elements lay typically 10% from the measured ones, and within 25% four times in five, though small ones can be far off."}, "notes": ["The gradients are for atoms at rest. Vzz is the tensor's principal value of largest size. A coupling is the size of eQVzz/h, for the isotope's tabulated quadrupole moment Q (Stone, IAEA, INDC(NDS)-0833, 2021). A site's number counts its element's sites in the structure's order."], "caution": "Some of these results are doubtful; see the notes after them.", "values": {"sites": {"Sr": {"Vzz_1e21_V_per_m2": -3.53, "asymmetry": 0.34, "isotope": "87Sr", "quadrupole_coupling_size_MHz": 26.1, "highest_NQR_line_MHz": 4.3}, "Ag1": {"Vzz_1e21_V_per_m2": -6.4, "asymmetry": 0.86}, "Ag2": {"Vzz_1e21_V_per_m2": -5.81, "asymmetry": 0.01}, "Al": {"Vzz_1e21_V_per_m2": -1.94, "asymmetry": 0.93, "Vzz_axis": "along c (towards a neighbouring Ag)", "isotope": "27Al", "quadrupole_coupling_size_MHz": 6.89, "highest_NQR_line_MHz": 1.84}}}, "structure": {"cell": {"a": 4.141, "b": 7.495, "c": 10.606}, "sites": [["Sr", "2a", 0, 0, 0], ["Ag", "2d", 0.5, 0, 0.5], ["Ag", "8l", 0, 0.19, 0.3544], ["Al", "4j", 0.5, 0, 0.2533]], "relaxed_in": "r²SCAN", "starting_structure": "a calculated one from the Alexandria database"}, "ground_state": {"method": "r²SCAN", "program": "dft", "energy_above_hull_meV_per_atom": 96, "magnetic_order": "none"}, "notes_on_the_results": {"notes": ["By Löwdin's projections, Al's p orbital along the axis of Vzz holds 1.02 electrons, and the two across it 0.82 each on average. These counts move charge from anions to cations, so they compare only between sites with like neighbours, and to about 0.03 electron. In our tests an imbalance of under 0.2 electron followed the gradient poorly.", "At Sr, Ag1 and Ag2, a coarser mesh of k-points may change the gradient by up to a quarter, or by 0.04 × 10²¹ V/m² where it is small.", "Where the asymmetry is near 1, Vzz's sign and axis say little."]}, "run_times": {"this_property": ["r²SCAN single point with electric field gradients, 2 runs (8 atoms): 12 s (1,215 k-points) and 15 s (2,400 k-points) on 16 vCPUs (AMD EPYC).", "r²SCAN single point (8 atoms, 540 k-points): 29 s on 4 vCPUs (Intel Xeon).", "Together these used 9.1 vCPU-minutes."]}}